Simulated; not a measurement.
{"formula": "Ba(N3)2", "space_group": "P2_1/m", "property": "doping limits", "method": {"name": "r²SCAN supercells of the charged native defects, at one k-point, corrected for their size, and set against HSE06's band edges", "program": "VASP 6.6.1, with our DFT code for the band edges and the permittivity, and pydefect 0.10.1 for the correction", "known_error": "Where two crystals' limits differed by 0.75 eV or more, the one with the lower value had reached the higher measured carrier density in 26 of 26 p-type pairs, mostly against three oxides, and 36 of 47 n-type ones, and in wide gaps the limits can be too hopeful by 0.7 eV or more."}, "notes": ["A limit is the Fermi level at which the first of these native defects costs nothing, and says nothing of whether a dopant dissolves or is shallow.", "The remaining notes are on the crystal's structure and ground state.", "r²SCAN makes azides too stable beside N₂. So an azide can seem stable though the real one would release energy by giving off N₂.", "The gap in r²SCAN is typically 20 to 30% too narrow, by our tests."], "caution": "Some of these results are doubtful; see the notes after them.", "structure": {"cell": {"a": 5.451, "b": 4.389, "c": 9.632, "beta": 99.26}, "sites": [["Ba", "2e", 0.1723, 0.25, 0.2174], ["N", "2e", 0.1384, 0.25, 0.9033], ["N", "2e", 0.3506, 0.25, 0.8923], ["N", "2e", 0.5613, 0.25, 0.8838], ["N", "2e", 0.709, 0.25, 0.3342], ["N", "2e", 0.7423, 0.25, 0.4576], ["N", "2e", 0.7752, 0.25, 0.5813]], "relaxed_in": "r²SCAN", "starting_structure": "a measured one from the Crystallography Open Database"}, "values": {"host_band_gap_eV": 5.09, "p_type_limit_above_valence_band_eV": null, "n_type_limit_below_conduction_band_eV": null, "growth_for_these_limits": "the only one that competing phases leave"}, "ground_state": {"method": "r²SCAN", "program": "our DFT code", "energy_above_hull_meV_per_atom": 65, "magnetic_order": "none"}, "notes_on_the_results": {"notes": ["The limits are from vacancies of Ba and N; the vacancy of a whole N₃ group; interstitial Ba and N; the antisites Ba on N and N on Ba. Of the sites of N, only three were calculated. Net charges are in brackets, with any spin. The elements' usual charges are no guide here, so each is taken with its electrons paired at growing charges of both signs, up to one that is too great for it, and beyond 4 only as far as its ions' full charges lead. One that involves only Ba keeps its usual charge, though. Unpaired electrons are tried where one of those states has a level for them. A listed state needn't be the defect's stable one anywhere in the gap, and at a high charge may include carriers that the host traps beside it. A defect that rebuilds its bonds in a way that wasn't calculated may cost less, which would make a limit too hopeful. No group was calculated as an interstitial. The supercell has 56 atoms, and its images lie 10.3 Å apart. There, at one mean-value k-point, away from Γ, VASP relaxed 99 defect structures with PBEsol, and then, with r²SCAN, each defect's best at each charge that it held. A relaxation stops, often at its first step in the second functional, once it is predicted to gain under 4 meV more in the first or 8 meV in the second, and that gain is counted. One that runs out of steps may have up to 50 meV left. The size correction (after Kumagai and Oba) uses a static permittivity of 5.3 to 8.1 by axis.", "Aligned by the mean electrostatic potential, HSE06's valence-band top lies 0.48 eV below r²SCAN's, and its conduction-band bottom 0.34 eV above r²SCAN's, whose gap is 4.27 eV with the supercell's settings. HSE06 can make a gap this wide too narrow, and both limits too hopeful. In our tests the limits were up to 0.7 eV too hopeful in main-group oxides and nitrides, and the gaps fell shortest in salts, while those of titanates and a tantalate were about right. The chemical potentials are bounded by the crystal's competing phases, calculated in our DFT code with r²SCAN at 0 K, and by N₂ at 1000 K and 1 bar, with free energies from CODATA and the NIST-JANAF tables. Any lower form of its own formula is ignored. These energies put the crystal 56 meV per atom above its competing phases of other formulas, so it is taken as level with them, which narrows the chemical potentials' range or fixes them. No growth is in equilibrium with so unstable a crystal. Its own atoms' chemical potentials are on average 0.06 eV higher than those that are used, and one element's may be many times that, which could shift a limit either way.", "p-type limit: not settled, since the atoms didn't settle around one form of interstitial N (+), which might pin first. The structures that did settle put it at 2.89 eV or more, counted from the valence-band top into the gap. With the Fermi level at that value, the N vacancy (+) costs nothing. This is with chemical potentials, counted from the elements at 0 K, of −2.04 eV for Ba and 0.00 eV for N, in equilibrium with solid BaN₂ from the Materials Project. By these energies the crystal can't form from N₂ at 1000 K and 1 bar (−1.03 eV for N).", "In that growth, with the Fermi level at the valence-band top, the formation energies, in the order in which the donors would pin it, are −2.89 eV for the N vacancy (+), −2.72 eV for the N₃ vacancy (+), −2.55 eV for interstitial N (+), −3.34 eV for Ba on N (2+, spin 1/2), −3.11 eV for interstitial Ba (2+), −4.56 eV for Ba on N (3+), −0.20 eV for interstitial Ba (+, spin 1/2), −0.17 eV for Ba on N (+, spin 1), 3.83 eV for interstitial N (3+), 3.28 eV for interstitial N (2+, spin 1/2), 9.08 eV for N on Ba (2+, spin 1/2) and 8.88 eV for N on Ba (+). Where a defect costs more at a greater charge, by these energies it never takes that charge with the Fermi level in the gap. For a lower form of interstitial N (3+) and a lower form of N on Ba (+) there is only a rough estimate from PBEsol, by which each would pin the Fermi level later. Around the N vacancy (+), its nearest N (at first 1.18 Å away) moves about 0.85 Å inwards.", "n-type limit: not settled, since the whole cell rearranged around the N vacancy (4−) and the N₃ vacancy (3−), which might pin first. The structures that did settle put it at 0.25 eV or more, counted from the conduction-band bottom into the gap. With the Fermi level at that value, the Ba vacancy (2−) costs nothing. This is in the same growth.", "In that growth, with the Fermi level at the conduction-band bottom, the formation energies, in the order in which the acceptors would pin it, are −0.50 eV for the Ba vacancy (2−), −0.39 eV for N on Ba (2−, spin 1/2), −0.20 eV for the N vacancy (2−, spin 1/2), −0.14 eV for interstitial N (2−, spin 1/2), −0.07 eV for the N vacancy (−, spin 1), −0.01 eV for N on Ba (3−, spin 1), 0.10 eV for the N vacancy (3−), 0.05 eV for interstitial N (−, spin 1), 0.56 eV for interstitial N (3−), 1.39 eV for N on Ba (4−, spin 1/2), 0.73 eV for N on Ba (−), 2.22 eV for Ba on N (3−, spin 1), 3.87 eV for N on Ba (5−), 0.80 eV for the N₃ vacancy (−), 1.99 eV for Ba on N (2−, spin 1/2), 2.33 eV for Ba on N (−, spin 1) and 3.76 eV for the Ba vacancy (−, spin 1/2). Where a defect costs more at a greater charge, by these energies it never takes that charge with the Fermi level in the gap. For Ba on N (4−) there is only a rough estimate from PBEsol, by which it would pin the Fermi level later. Around the Ba vacancy (2−), its 10 nearest N (at first 2.89 to 3.43 Å away) move by 0.1 to 0.7 Å outwards.", "The N vacancy (3+), the N vacancy (2+), the N₃ vacancy (3+), the N₃ vacancy (2+), Ba on N (5+), Ba on N (4+) and N on Ba (3+) are left out, since each doesn't hold that charge here, and takes electrons from the valence band or from distant atoms. Whether a defect holds a charge was tested only in PBEsol or r²SCAN, so a state that is left out might be held with the Fermi level between r²SCAN's band edge and HSE06's. A hole or an electron in a wide orbital that is made of a band's own states is taken to move with that band's edge from r²SCAN to HSE06. The formation energies above include that change, which is 0.48 eV for N on Ba (2+, spin 1/2), 0.48 eV for the Ba vacancy (−, spin 1/2) and 0.34 eV for N on Ba (4−, spin 1/2)."]}, "run_times": {"this_property": ["Our DFT code, r²SCAN single point (14 atoms, 48 k-points): 8 s on 4 vCPUs (AMD EPYC).", "Our DFT code, HSE06 single point with band energies (14 atoms, 24 k-points, bands at 1 k-point): 43 s on 16 vCPUs (AMD EPYC).", "Our DFT code, r²SCAN single point with band energies (14 atoms, 105 k-points, bands at 4 k-points): 11 s on 4 vCPUs (AMD EPYC).", "Our DFT code, r²SCAN DFPT Γ-point phonons, permittivity and Born charges with their ground state (14 atoms, 48 k-points, further k-points of its own for the field's response): 17 s on 16 vCPUs (AMD EPYC).", "pydefect, finite-size charge corrections, 138 runs: 1 to 4 s each on 4 vCPUs, summing to 5.5 min.", "Our DFT code, r²SCAN DFPT permittivity and Born charges with their ground state (14 atoms, 48 k-points, further k-points of its own for the field's response): 13 s on 16 vCPUs (AMD EPYC).", "Our DFT code, RPA@r²SCAN dielectric matrix at one q-point with its ground state (14 atoms, 4 k-points, 949 empty bands, 150 eV screening cutoff): 22 s on 16 vCPUs (AMD EPYC).", "Our DFT code, DD-RSH-CAM single point (14 atoms, 24 k-points): 37 s on 16 vCPUs (AMD EPYC).", "Our DFT code, DD-RSH-CAM's screened stand-in single point with band energies (14 atoms, 24 k-points, bands at 1 k-point): 82 s on 16 vCPUs (AMD EPYC).", "Its runs, timed or not, include those on the perfect crystal, and any on an element, but not those behind its hull of competing phases."]}}